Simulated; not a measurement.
{"material": "amorphous Sb₅₉Sn₆Se₃₅", "family": "selector and phase-change alloys", "design": {"base": "Sb", "second": "Sn", "second_percent": 6, "third": "Se", "third_percent": 35, "fourth": null, "fourth_percent": 0}, "nominal_atomic_percent": {"Sb": 59.0, "Se": 35.0, "Sn": 6.0}, "method": "One cell of this glass, which learned potentials quenched from the melt and DFT then relaxed. One cell's values scatter about the glass's. The melts were cooled under a load, which was chosen to bring six trial glasses near their measured densities. So fast a quench leaves more disorder than a real glass has, and the composition may really crystallise or unmix. VASP then calculated the cells in r²SCAN+rVV10 at one k-point, without spin. A learned potential proposes how the ions follow a strain or a field, and directions in which it slides are pinned. That can leave one cell's modulus a fifth too high. The moduli are Voigt's averages, an upper bound. Neighbours are counted within 0.4 Å of the sum of their covalent radii but not across four-membered rings, and their means are over the atoms. The mean bond length averages each kind of bond's median. The formation energy is from the elements' crystals and molecules, with no correction. The electrons' responses are plain r²SCAN's. The spectrum is of independent electrons on a finer mesh, with the empty bands raised by HSE06's shift. Tauc's line is fitted where α is 100,000 to 400,000 per cm. The index is at 1550 nm, from that spectrum alone. The index leaves out the defects' absorption, below the Tauc gap or under 0.25 eV in r²SCAN. A nearly gapless cell's index can be a fifth from the others'.", "check_against_measurements": {"summary": "Against measurements on chalcogenide films and glasses, this method's mean error, and its root-mean-square error in a change, were: density 3% low and 4% (32 cases, and 1 with no value); Young's modulus 14% low and 20% (32 cases); index 7% high and 11% (18 cases); dielectric constant κ 4% high and 24% (8 cases, and 2 with no value); Tauc gap 22% low and 29% (27 cases). Over amorphous materials of all sorts, they were 1% high and 2% for 50 bond lengths, and 1% high and 13% for 53 coordination numbers. Between like materials the Tauc gap did no better than predicting no change. There were too few cases to judge dielectric constant κ. No formation energy or thermal conductivity was compared.", "properties": {"density": {"bar": "met", "least_change_taken_as_resolved": "10%"}, "Young's modulus": {"bar": "missed, with an error in a change of 20%, against a bar of 13% and 44% for predicting no change", "least_change_taken_as_resolved": "22%"}, "refractive index": {"bar": "missed, with an error in a change of 11%, against a bar of 3.5% and 22% for predicting no change", "least_change_taken_as_resolved": "13%"}, "mean bond length": {"bar": "missed, with an error in a change of 2.7% among films, against a bar of 2% and 22% for predicting no change", "least_change_taken_as_resolved": "4%"}, "mean coordination number": {"bar": "missed, with an error in a change of 13% (15% among films), against a bar of 10% and 69% for predicting no change", "least_change_taken_as_resolved": "17%"}}, "failed": {"Tauc gap, between like materials": "an error in a change of 29%, against a bar of 9% and 24% for predicting no change"}}, "atoms_in_the_cell": {"Sb": 60, "Se": 36, "Sn": 6}, "density_g_per_cm3": 5.68, "youngs_modulus_gpa": 24.642, "mean_coordination": 2.882, "mean_bond_length_angstrom": 2.791, "formation_energy_ev_per_atom": -0.053, "refractive_index": 4.927, "bulk_modulus_gpa": 20.074, "shear_modulus_gpa": 9.511, "hse06_gap_between_levels_at_gamma_ev": 0.564, "failures": ["It gave no response to a field. Its gap in r²SCAN is under 0.25 eV, which is too narrow for a finite field."], "structure_from_the_learned_potential": {"cubic_cell_side_angstrom": 14.396, "positions_angstrom": {"Sb": [[5.249, 5.697, 4.869], [4.649, 1.938, 0.067], [12.426, 0.025, 11.591], [6.67, 0.66, 12.865], [1.74, 1.546, 6.389], [2.575, 14.297, 8.603], [8.759, 5.77, 9.628], [5.064, 8.468, 11.38], [9.877, 12.23, 13.614], [3.373, 6.436, 10.013], [9.041, 3.237, 11.025], [14.27, 5.306, 7.664], [6.562, 12.05, 6.658], [13.811, 2.484, 7.828], [6.003, 13.173, 10.798], [3.683, 11.586, 11.645], [9.117, 10.59, 6.581], [12.132, 4.195, 13.341], [7.19, 6.523, 11.91], [7.71, 13.115, 0.957], [14.136, 6.077, 4.911], [9.574, 11.684, 2.793], [7.751, 10.577, 12.403], [11.497, 6.164, 7.887], [5.408, 7.916, 6.653], [14.181, 12.997, 3.434], [5.944, 6.086, 0.346], [2.887, 3.931, 7.56], [11.418, 14.298, 3.53], [6.92, 3.203, 1.27], [5.389, 0.414, 8.354], [8.152, 9.551, 4.139], [10.693, 3.668, 3.39], [1.154, 6.928, 13.37], [14.341, 8.848, 5.829], [0.827, 1.276, 3.122], [12.714, 6.948, 13.84], [14.214, 11.726, 13.491], [5.763, 2.624, 10.683], [13.788, 9.162, 10.301], [2.772, 2.374, 10.022], [4.226, 12.675, 14.257], [9.251, 1.423, 2.062], [1.286, 13.314, 11.515], [2.515, 11.689, 3.319], [5.138, 10.244, 4.912], [8.702, 8.16, 13.699], [5.587, 3.292, 6.852], [8.22, 6.057, 4.919], [9.099, 13.46, 9.577], [1.654, 4.047, 13.378], [11.008, 8.704, 12.01], [2.732, 7.817, 7.588], [4.494, 4.28, 12.782], [6.027, 5.046, 8.992], [7.907, 8.795, 8.504], [7.9, 1.172, 4.614], [0.511, 6.471, 10.551], [2.978, 10.502, 8.633], [14.324, 1.632, 0.349]], "Se": [[12.387, 9.96, 4.381], [12.552, 2.087, 4.561], [1.111, 9.703, 12.358], [6.009, 10.561, 8.909], [11.522, 6.415, 10.875], [5.89, 2.711, 3.647], [4.991, 7.256, 2.604], [8.296, 1.286, 8.546], [12.715, 3.622, 1.406], [2.227, 0.415, 13.396], [9.722, 0.106, 11.953], [6.436, 13.285, 3.973], [12.209, 8.624, 7.822], [3.158, 11.642, 6.314], [2.461, 3.857, 1.421], [4.281, 8.028, 13.792], [9.533, 4.249, 13.478], [14.304, 13.26, 5.979], [9.542, 10.126, 10.164], [2.438, 11.033, 0.802], [12.32, 11.796, 11.617], [8.762, 5.883, 2.4], [0.177, 2.666, 10.333], [11.428, 3.004, 10.05], [3.154, 0.089, 2.487], [1.594, 9.133, 3.587], [13.087, 7.117, 2.017], [12.462, 14.23, 0.021], [10.201, 13.57, 5.679], [6.258, 10.928, 0.465], [11.754, 13.862, 8.867], [11.395, 6.174, 5.127], [8.974, 3.668, 5.688], [0.396, 11.076, 8.852], [10.699, 10.136, 1.02], [2.469, 5.376, 4.634]], "Sn": [[10.592, 7.963, 3.121], [2.355, 6.528, 2.199], [13.751, 9.821, 2.014], [4.444, 0.541, 4.741], [12.183, 11.857, 6.879], [10.826, 1.742, 7.535]]}}, "structure_relaxed_by_dft": {"cubic_cell_side_angstrom": 14.697, "positions_angstrom": {"Sb": [[5.268, 5.819, 5.08], [5.006, 2.231, 14.645], [12.601, 14.53, 12.149], [6.959, 1.259, 12.708], [1.668, 1.698, 6.421], [2.512, 14.477, 8.448], [9.01, 6.092, 9.976], [5.618, 8.589, 11.752], [10.115, 12.269, 14.011], [3.808, 6.696, 10.212], [9.172, 3.353, 11.294], [14.517, 5.431, 7.806], [6.778, 12.36, 6.798], [13.949, 2.575, 7.789], [6.117, 13.717, 10.965], [4.04, 11.988, 12.044], [9.208, 10.633, 6.851], [12.526, 4.301, 13.445], [7.49, 6.475, 12.364], [7.978, 13.106, 1.137], [14.648, 6.336, 5.023], [9.882, 11.819, 2.922], [7.893, 10.595, 12.934], [11.771, 6.394, 7.798], [5.511, 8.257, 6.748], [14.342, 13.179, 3.374], [6.438, 6.845, 0.858], [2.865, 3.833, 7.935], [11.416, 14.661, 3.604], [7.119, 3.774, 1.141], [5.34, 0.28, 8.368], [8.496, 9.627, 4.328], [10.815, 3.795, 3.454], [1.26, 6.834, 13.731], [0.0, 9.137, 5.973], [0.646, 1.201, 3.013], [13.078, 7.082, 14.076], [0.094, 11.894, 13.696], [5.36, 2.826, 10.866], [14.35, 9.206, 10.604], [2.518, 2.021, 10.223], [4.372, 13.172, 14.666], [9.372, 1.573, 2.144], [1.603, 13.609, 11.866], [2.426, 11.991, 3.342], [5.146, 10.616, 5.102], [9.181, 8.211, 13.976], [5.535, 3.361, 7.069], [8.279, 6.305, 5.06], [9.313, 13.576, 9.761], [1.595, 3.95, 13.648], [11.309, 8.889, 12.044], [2.918, 8.088, 7.869], [4.357, 4.487, 13.0], [6.169, 5.076, 9.234], [7.818, 8.924, 8.781], [7.868, 1.381, 4.595], [0.909, 6.481, 10.82], [3.116, 10.802, 8.891], [14.396, 1.49, 0.255]], "Se": [[12.796, 10.082, 4.419], [12.498, 2.129, 4.634], [1.247, 9.801, 12.64], [6.268, 11.094, 9.111], [11.538, 6.535, 10.947], [6.076, 3.144, 3.489], [4.751, 7.396, 2.77], [8.37, 1.123, 8.969], [13.022, 3.566, 1.199], [2.525, 0.311, 13.85], [9.914, 14.409, 12.244], [6.278, 13.994, 4.005], [12.646, 8.81, 7.922], [3.119, 11.735, 6.425], [2.583, 3.832, 1.365], [4.574, 8.214, 14.076], [9.946, 4.237, 13.687], [14.338, 13.629, 5.93], [9.637, 10.194, 10.471], [2.656, 11.362, 0.803], [12.806, 11.944, 11.877], [8.94, 6.233, 2.609], [14.654, 2.525, 10.309], [11.457, 2.794, 10.36], [3.042, 0.238, 2.501], [1.678, 9.414, 3.605], [13.297, 7.161, 1.962], [12.48, 14.331, 0.126], [10.037, 13.888, 5.688], [6.516, 10.996, 0.599], [11.915, 14.109, 9.012], [11.958, 6.27, 5.125], [9.304, 3.981, 5.731], [0.503, 11.129, 9.071], [10.971, 10.138, 1.184], [2.653, 5.162, 4.8]], "Sn": [[10.97, 8.199, 3.267], [2.15, 6.276, 2.356], [14.142, 9.87, 2.02], [4.384, 1.1, 4.566], [12.129, 12.341, 6.861], [10.852, 1.709, 7.822]]}}, "run_times": ["melt and quench on a learned NEP in LAMMPS, and an anneal on PET-MAD-S 1.6, 6 runs (98 to 102 atoms): 827 to 1,323 s each on 4 vCPUs (AMD EPYC, Intel Xeon).", "r²SCAN+rVV10 relaxation in VASP, 6 runs (98 to 102 atoms): 486 to 1,759 s each on 16 vCPUs (AMD EPYC, Intel Xeon).", "r²SCAN response to a field in VASP (98 atoms): 3,533 s on 16 vCPUs (AMD EPYC).", "r²SCAN+rVV10 force constants in VASP (98 atoms): 652 s on 16 vCPUs (AMD EPYC).", "r²SCAN+rVV10 elastic constants in VASP, 6 runs (98 to 102 atoms): 691 to 1,404 s each on 16 vCPUs (AMD EPYC, Intel Xeon).", "HSE06 levels in VASP, 4 runs (98 to 102 atoms): 233 to 308 s each on 16 vCPUs (AMD EPYC).", "r²SCAN optical spectrum in VASP, 4 runs (98 to 102 atoms): 434 to 625 s each on 16 vCPUs (AMD EPYC).", "r²SCAN response to a field in VASP, with no result, 3 runs: 92 to 13,082 s each on 16 vCPUs (AMD EPYC)."]}